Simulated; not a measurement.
{"formula": "Sc3FeRu2", "space_group": "P4/mmm", "property": "orbital make-up of the electronic states", "method": {"name": "r²SCAN, with Löwdin's projections of the states", "program": "our DFT code", "known_error": "In our tests on 61 crystals, our DFT code and VASP agreed within 0.05 eV on a centre and 1 point on a share nine times in ten, but another choice of orbitals often changes a share by 10 to 60% of itself, and typically moves a centre by 0.1 eV, or by 0.3 for an early metal's d and 0.7 for a metal's p."}, "notes": ["Our DFT code projects the states on free atoms' orbitals, made orthogonal by Löwdin's method, and our own script averages over energy, so counts and shares are approximate.", "A shell's centre is the mean energy of the middle 80% of its filled states, over all its element's atoms, and its marks are the means around their 10% and 90% points. Its count includes its share of the bonds, so a formally empty shell has one too.", "Energies are from the Fermi level, and states are counted down to −12 eV, or −17 for Sc 3d. A shell may have gaps between its marks, so its centre is a mean and needn't be a level. Weight in a distant band can pull a mark far out, and the centre too.", "Densities of states are of both spins, and are converged to about 5%, except beside narrow peaks and in dips. Those at the Fermi level are averaged over about 0.1 eV, so beside a steep edge they take in its tail.", "The rest of the states lies in shells that aren't named, such as most elements' outer s, or in no orbital, as between the atoms. Most metals' empty p shells aren't projected on, so their neighbours' counts and shares take in part of that weight.", "The d shell of Sc is wide enough to take in part of the neighbours' states, so its weight in the filled states and at the Fermi level can be too high.", "The remaining notes are on the crystal's structure and ground state.", "r²SCAN puts the magnetic metals Cr, Fe and Co too low in energy beside many of their compounds, so one that has been made can seem unstable, most of all where that element is among its competing phases.", "r²SCAN can give a metal moments that are too large, or that the real one lacks, and can choose the wrong order."], "structure": {"cell": {"a": 3.276, "c": 9.3}, "sites": [["Sc", "1a", 0, 0, 0], ["Sc", "2g", 0, 0, 0.33], ["Fe", "1d", 0.5, 0.5, 0.5], ["Ru", "2h", 0.5, 0.5, 0.1768]], "relaxed_in": "r²SCAN", "starting_structure": "a calculated one from the Alexandria database"}, "values": {"filled_shells": {"Sc 3d": {"electrons_per_atom": 1.9, "centre_eV": -1.85, "lower_mark_eV": -3.4, "upper_mark_eV": -0.4}, "Fe 3d": {"electrons_per_atom": 6.6, "centre_eV": -2.66, "lower_mark_eV": -3.8, "upper_mark_eV": -0.6}, "Ru 4d": {"electrons_per_atom": 7.6, "centre_eV": -1.85, "lower_mark_eV": -3.1, "upper_mark_eV": -0.8}}, "states_at_the_fermi_level_per_eV_per_atom": 0.6, "mean_states_per_eV_per_atom_in_ranges_from_the_fermi_level": {"−1.5 to 0 eV": 1.17, "−0.3 to 0 eV": 0.61, "0 to 0.3 eV": 0.54, "0 to 1.5 eV": 0.59}, "shares_at_the_fermi_level_percent": {"Sc 3d": 35, "Fe 3d": 26, "Ru 4d": 16, "the rest": 23}, "states_at_the_fermi_level_per_eV_per_atom_of_its_element": {"Sc 3d": 0.42, "Fe 3d": 0.95, "Ru 4d": 0.28}}, "ground_state": {"method": "r²SCAN", "program": "our DFT code", "energy_above_hull_meV_per_atom": 90, "magnetic_order": "antiferromagnetic"}, "notes_on_the_results": {"notes": ["Within 1.5 eV of the Fermi level the density of states, per eV and atom and averaged over about 0.1 eV, is highest (1.63) at −1.45 eV. Within 1.5 eV of the Fermi level it is lowest (0.52) at +0.85 eV."]}, "run_times": {"this_property": ["Our DFT code, r²SCAN single point with density of states (12 atoms, 363 k-points, 1,600-point k-mesh for the density of states, spin-polarised): 56 s on 16 vCPUs (Intel Xeon)."]}}